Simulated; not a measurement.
{"formula": "CoSnBr6", "space_group": "C2/c", "property": "band gap", "method": {"name": "HSE06, without phonons or spin–orbit coupling, but for the values that name the coupling", "program": "dft", "known_error": "In our tests on 44 magnetic insulators of 3d metals, HSE06 missed the measured gap, mostly an edge of absorption, by 0.7 eV on average, and was usually too wide."}, "notes": ["Excitations within a partly filled d shell can absorb light far below this gap.", "That is with the moments along c, and is only an estimate, since a magnet's band edges may be other states in the two methods.", "Coordinates of k are in the reciprocal axes of the conventional cell.", "The remaining notes are on the crystal's structure and ground state.", "The crystal's structure is within 0.1 Å of space group P-31c.", "r²SCAN+U+rVV10 can choose the wrong magnetic order, or give one to a crystal that really has none.", "With a U, an order of the d orbitals can distort a crystal far more than it really does."], "structure": {"cell": {"a": 6.527, "b": 11.377, "c": 12.416, "beta": 90.37}, "sites": [["Co", "4e", 0, 0.0005, 0.25], ["Sn", "4e", 0, 0.3334, 0.25], ["Br", "8f", 0.149, 0.1656, 0.3723], ["Br", "8f", 0.1721, 0.1582, 0.8709], ["Br", "8f", 0.177, 0.4934, 0.3713]], "relaxed_in": "r²SCAN+U+rVV10 (U = 2.3 eV on Co)", "starting_structure": "a calculated one, made by putting other elements into a structure from the Materials Project or the Crystallography Open Database and relaxing it with the learned potential PET-OMat"}, "values": {"band_gap_eV": 2.88, "gap_type": "indirect", "valence_top_at": "Γ", "conduction_bottom_at": "zone-boundary point k = (0, 1, 0.5)", "least_direct_gap_eV": 2.91, "least_direct_gap_at": "Γ", "band_gap_with_spin_orbit_eV": 2.78, "sizes_of_the_largest_moments_within_atomic_spheres_μB": {"Co": 2.68}}, "ground_state": {"method": "r²SCAN+U+rVV10", "program": "dft", "energy_above_hull_meV_per_atom": 0, "band_gap_eV": 2.16, "band_gap_with_spin_orbit_eV": 2.06, "magnetic_order": "antiferromagnetic"}, "notes_on_the_results": {"notes": ["The gap with spin–orbit coupling is HSE06's, less the 0.10 eV that the coupling takes from the gap in r²SCAN+U+rVV10 on this structure.", "The remaining notes are on the crystal's structure and ground state.", "The crystal's relaxation began in space group P-31c with 16 atoms in the primitive cell, and didn't keep that symmetry."]}, "run_times": {"this_property": ["HSE06 single point with band energies (16 atoms, 24 k-points, bands at 4 k-points, spin-polarised): 3.1 min on 16 vCPUs (Intel Xeon)."]}}